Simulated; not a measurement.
{"formula": "Ba5Mg", "space_group": "Cmmm", "property": "plasma frequency and Fermi velocity", "method": {"name": "r²SCAN", "program": "The DFT code and BoltzTraP2 26.3.1", "known_error": "In our tests on 28 metals, its plasma frequencies missed the measured ones by 13% in the median and were mostly too high, most of all in the magnets Fe and FeSn, at 1.7 and 2.6 times the measured."}, "notes": ["BoltzTraP2 interpolated the bands from 2660 irreducible k-points. The sums over the Fermi surface are at 300 K, without spin–orbit coupling. The plasma frequency is Drude's, unscreened. All electrons are taken to have one mean free path λ, which isn't calculated. Correlations that make electrons heavier are left out.", "These are the figures of the magnetic order that is given, and can change much with that order."], "caution": "The crystal's structure or ground state is in some doubt; see the notes after the results.", "values": {"plasma_frequency_eV": 1.56, "rms_fermi_velocity_1e5_m_per_s": 2.48, "resistivity_times_mean_free_path_1e-16_ohm_m2": 54.3, "lowest_plasma_frequency_eV": 1.17, "highest_plasma_frequency_eV": 1.94, "resistivity_times_mean_free_path_along_best_axis_1e-16_ohm_m2": 40.0, "resistivity_times_mean_free_path_along_worst_axis_1e-16_ohm_m2": 81.3}, "structure": {"cell": {"a": 4.977, "b": 20.17, "c": 6.713}, "sites": [["Ba", "2a", 0, 0, 0], ["Ba", "4i", 0, 0.3333, 0], ["Ba", "4j", 0, 0.1481, 0.5], ["Mg", "2c", 0.5, 0, 0.5]], "relaxed_in": "r²SCAN", "starting_structure": "a calculated one from the Alexandria database"}, "ground_state": {"method": "r²SCAN", "program": "dft", "energy_above_hull_meV_per_atom": 42, "magnetic_order": "antiferromagnetic"}, "notes_on_the_results": {"notes": ["The plasma frequency is 1.94 eV along a, 1.48 along c and 1.17 along b, with a root mean square of 1.56. On their own k-mesh, these sums have 0.85 states per eV and atom at the Fermi level.", "The resistivity times λ is 40.0 × 10⁻¹⁶ Ω m² along a, 55.7 along c and 81.3 along b, with a harmonic mean of 54.3.", "The remaining notes are on the crystal's structure and ground state.", "Another structure of this formula, one from Alexandria in space group P4/mmm, lies 34 meV per atom below the crystal.", "DFT often gives a metal weak moments that the real one lacks, so this one's may not be real."]}, "run_times": {"this_property": ["r²SCAN single point with band energies, 14 runs (12 atoms, 140 k-points, spin-polarised): from 30 s (bands at 72 k-points) to 4.5 min (bands at 887 k-points) on 16 vCPUs, summing to 31 min.", "BoltzTraP2, band interpolation and Boltzmann transport, 6 runs (12 atoms): from 3 s (22 bands, 33 irreducible k-points) to 51 s (24 bands, 2,660 irreducible k-points) on 4 vCPUs (AMD EPYC), summing to 74 s.", "Together these used 8.4 vCPU-hours."]}}